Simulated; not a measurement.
{"formula": "ScOBr", "space_group": "Pmmn", "property": "Bader charges", "method": {"name": "r²SCAN+rVV10, with Bader's analysis of the density", "program": "our DFT code", "known_error": "In our tests on over 100 crystals, our DFT code's and VASP's mean charges of an element differed by 0.01 e in the median, and by about 0.3 e at most, in perchlorates, where our DFT code's match a calculation with all the electrons."}, "notes": ["A Bader charge is not an oxidation state: in a salt it's usually smaller, and in an alloy it also counts how the atoms share the space.", "Our own script averages the atoms' charges, and gives any maximum of the density on a bond between two like atoms of a non-metal or metalloid to those atoms.", "The remaining notes are on the crystal's structure and ground state.", "The gap in r²SCAN+rVV10 is typically 20 to 30% too narrow, by our tests."], "caution": "The crystal's structure or ground state is in some doubt; see the notes after the results.", "structure": {"origin_choice": 2, "cell": {"a": 3.547, "b": 3.936, "c": 8.656}, "sites": [["Sc", "2a", 0.25, 0.25, 0.1066], ["O", "2b", 0.25, 0.75, 0.0319], ["Br", "2b", 0.25, 0.75, 0.6654]], "relaxed_in": "r²SCAN+rVV10", "starting_structure": "a measured one from the Crystallography Open Database"}, "values": {"mean_charges_e": {"Sc": 2.04, "O": -1.37, "Br": -0.67}, "mean_basin_volumes_Å3": {"Sc": 9.2, "O": 14.3, "Br": 37.0}}, "ground_state": {"method": "r²SCAN+rVV10", "program": "our DFT code", "energy_above_hull_meV_per_atom": 0, "magnetic_order": "none"}, "notes_on_the_results": {"notes": ["The remaining notes are on the crystal's structure and ground state.", "Learned potentials relaxed some other structures of this formula and put them higher, and DFT didn't calculate them, so one may still be lower."]}, "run_times": {"this_property": ["Our DFT code, r²SCAN+rVV10 single point with Bader charges (6 atoms, 336 k-points): 7 s on 4 vCPUs (AMD EPYC)."]}}